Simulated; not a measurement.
{"defect": "a dangling bond on Si, backed by three Si", "passivant": "Sb in place of the Si", "place": "1.0 Å into the Si from interface 2, Si(001) under Si₂N₂O", "stack": "Si₂N₂O on Si(001)", "series": ["one dangling bond's passivants (at H120, a dangling bond on Si, backed by three Si) in a stack of Si₂N₂O on Si(001), by the passivant", "Sb in place of the Si on the dangling bonds in a stack of Si₂N₂O on Si(001)"], "model": "The clean cell has 244 atoms and is 11.5 × 11.5 Å in the plane. It repeats 18 Å of Si and 10 Å of amorphous Si₂N₂O, with no vacuum. In the plane the Si has r²SCAN's lattice constant (a = 5.444 Å). The film is one small, fully bonded network of about 2.9 g/cm³, which stands in for the glass. The channel's atoms with one, two and three bonds to O or N number 2, 6 and 1 at interface 1, and 2, 6 and 1 at interface 2. The cell is one of 48 networks that were annealed by switching bonds under a model of springs, with eight H atoms on chosen sorts of site. The learned potential PET-MAD relaxed the lowest, and r²SCAN chose among eight for a low energy, a clean gap, a small field in the channel and a usual density. The first choice broke bonds as it aged, and this is a later one. The cell was aged until 47 anneals and pushes with PET-MAD proposed nothing that r²SCAN put 0.01 eV lower. r²SCAN then relaxed its atoms and its period. A real interface has many local structures, and this is only one.", "method": "Plane-wave PAW DFT in our DFT code, with waves that fade out about a cutoff of 510 eV and end at 561, the one k-point (¼, ¼, ¼) and 0.01 eV of Gaussian smearing. The meta-GGA r²SCAN and the screened hybrid HSE06 each relaxed all the atoms, at a fixed lattice. The learned potential PET-MAD, which knows no charge, relaxed 12 starts of the bare defect and 16 with the passivant, and proposed their forms. Rough neutral single points, and then the relaxed states' orbitals, suggested which charges could be stable with the Fermi level between about -1.6 and 2.7 eV on HSE06's scale below. No charge past ±4 was tried, nor past ±2 in a cell that differs from the clean one only by an O atom or an added H. r²SCAN relaxed the likeliest forms, and any that were built by rule, with the charge +1, 0 or −1 when bare and +2, +1 or 0 with the passivant. HSE06 relaxed the lowest of them, and further starts. Each charge's lowest state was then solved again with a free spin and a search for lower electronic states. A charge counts only if it stays at the defect, and its periodic images are removed by this study's own solution of Komsa and Pasquarello's model for layered dielectrics. The single points are only of the charges that HSE06 holds. So small a cell can't show a shallow level. A layer's band edges are calculated apart, in the same functional on a k-mesh, and lined up by the potential at its inner atoms. They are the bulk material's, and lack a thin layer's confinement, though a monolayer's are those of the lone sheet. A crystal's have r²SCAN's shift from spin–orbit coupling, which nothing else has, and a glass's lie in the tails of its bands. No energy has vibrations or temperature.", "known_errors": "Against 10 measured activation energies of H₂'s reaction with dangling bonds and of the H's loss, with zero-point terms, HSE06 was 0.35 eV off on average (16% of their size). That missed our marks, but beat predicting no change between like cases. The others' mean misses were: HISS 0.36 eV (17%), r²SCAN 0.39 eV (18%). At the Si and Ge of a channel, its barriers counted from H₂ in the gas were on average 0.33 eV too low (21%), and its energies to free an H atom 0.48 eV too high (18%). Some of the measured barriers count from H₂ dissolved in the oxide, which could move that first error by 0.1 eV (6%) either way. Those are all in Si, SiGe, SiC or SiO₂, and no other material's, passivant's or step's energy was checked. r²SCAN's anharmonic X–H stretches were on average 2.6% from 12 measured ones, some of them on free surfaces. That failed our check, as it did no better between like cases than predicting no change. Against 10 measured levels of dangling bonds at Si and SiC under SiO₂, HSE06 was 0.58 eV off on average (28% of the gap). That failed our check, as it did no better between like cases than predicting no change. On Si its +1/0 levels were on average 0.31 eV too low (28%), and its 0/−1 levels 0.13 eV too high (12%). On SiC those of a C adatom over a second-layer C, which may not be the measured centre, were 2.01 eV too high (62%). Against 46 measured levels of main-group defects in bulk crystals, placed in the middle of such stacks' channels, HSE06 gave a value for 43, and was 0.13 eV off on average (7% of the gap). That missed our marks, but beat predicting no change between like cases. Against 24 measured levels of transition metals placed likewise, HSE06 was 0.18 eV off on average (13% of the gap). That passed our check. Against 9 measured levels in insulators, which are less surely assigned, HSE06 gave a value for 7, and was 0.54 eV off on average (8% of the insulator's calculated gap), mostly too low. That missed our marks, but beat predicting no change between like cases. Against 36 measured valence offsets at insulators, HSE06 was 0.73 eV off on average (36% of their size), mostly too low. That missed our marks, but beat predicting no change between like cases. HSE06's isotropic hyperfine couplings were a median of 22% from 9 measured ones. That missed our marks, but beat predicting no change between like cases. A 4×4 k-mesh moved r²SCAN's formation energies of seven defects by up to 0.03 eV (about 1%) in a stack on Si that is 12 Å wide, and a Si vacancy's by 0.18 eV (about 5%) in one of 11 Å. The search for forms had one round unless the method says two, and it can miss a lower one, above all in a glass. After one round, a harder search put some charge over 0.1 eV lower in r²SCAN in 18 of 70 random defects, by 0.55 eV on average (19% of those formation energies) and up to 1.3. After two, a third round did so in 8 of 50 others, by 0.47 eV on average (23% of those formation energies) and up to 1.0. A state with fewer than two unpaired electrons had our DFT code's light search for lower electronic states, and its standard one lowered none of 180 such states. In 139 defects, VASP's r²SCAN levels on the same structures differed by 0.02 eV on average (0.8% of the first layer's HSE06 gap). In 73 cases drawn at random, a wider search from another seed found a passivated form over 0.1 eV lower in r²SCAN for 21, by up to 3.44 eV (74% of its binding energy). In 69 cases, VASP's r²SCAN binding energy on the same structures differed by 0.03 eV on average (0.5%).", "notes": ["Bare: At a level outside the gap of Si, one of the two charges would in time give its carrier to those bands. It stays at the defect here, since this thin cell's gap is wider or its own atoms hold it.", "With the passivant: Other charges were tried only in r²SCAN, which gave none that HSE06 took up. This cell can't show a shallow level."], "conventions": "Edges, levels and orbitals count from each functional's own valence edge of Si, where that layer comes nearest to the bare defect. A built-in field makes that edge vary with depth, which moves any energy that changes the charge. A binding energy is what it takes to remove the passivant, and a reaction energy is negative where passivation gives energy off. A solid element has its r²SCAN structure, a dense k-mesh, and no spin unless it's Cr, Mn, Fe, Co or Ni. An energy at an edge or at mid-gap has the Fermi level there in Si, and each defect in its lowest held charge. Atoms keep their numbers in the clean stack, added ones follow those, and z runs across the layers. Each near atom is at its periodic image nearest the defect, so a bond may cross the cell's edge. An IAO charge is an atom's charge in our DFT code's intrinsic atomic orbitals.", "band_edges_eV": {"HSE06": {"Si": {"valence": 0.0, "conduction": 1.13}, "amorphous Si₂N₂O": {"valence": -1.78, "conduction": 3.23}}, "HISS": {"Si": {"valence": 0.0, "conduction": 1.41}, "amorphous Si₂N₂O": {"valence": -2.08, "conduction": 3.8}}, "TASK": {"Si": {"valence": 0.0, "conduction": 1.0}, "amorphous Si₂N₂O": {"valence": -1.65, "conduction": 3.64}}, "r²SCAN": {"Si": {"valence": 0.0, "conduction": 0.76}, "amorphous Si₂N₂O": {"valence": -1.43, "conduction": 2.64}}, "G₀W₀ from HSE06, in the bulk crystal, on HSE06's scale, with no like correction to the defect's levels": {"known_error": "G₀W₀'s edges aren't shown to be better than the hybrids'. It has no vertex terms or vibrations, its gap of Si is 1.41 eV, or 26% over the 1.12 measured at room temperature, and a start from r²SCAN made seven crystals' gaps 6 to 15% narrower.", "Si": {"valence": -0.55, "conduction": 0.86}}}, "reaction_energy_at_mid-gap_eV": {"exchanging atoms with rhombohedral Sb and Si": {"HSE06": -0.97, "HISS": -1.07, "r²SCAN": -0.94}}, "effect on the gap of Si": {"bare, it has a deep level in the gap; with the passivant, it is neutral across the gap": ["HSE06", "HISS", "r²SCAN"]}, "lowest_held_charges_as_the_Fermi_level_rises_through_that_gap": {"bare": {"HSE06": ["0", "−1"], "HISS": ["+1", "0", "−1"], "TASK": ["0", "−1"], "r²SCAN": ["0", "−1"]}, "passivated": {"HSE06": ["0"], "HISS": ["0"], "r²SCAN": ["0"]}}, "charge_transition_levels_eV": {"bare": {"+1/0": {"HSE06": -0.02, "HISS": 0.08, "TASK": -0.29, "r²SCAN": -0.28}, "0/−1": {"HSE06": 0.93, "HISS": 1.26, "TASK": 0.8, "r²SCAN": 0.67}}, "passivated": "No deep level was found."}, "agreement_of_the_functionals": {"all_give_the_reaction_with_the_elements_one_sign": true, "all_give_one_effect_on_the_gap": true}, "bare_at_mid-gap_in_HSE06": [{"charge": "0", "net_spin_moment_mu_B": 1, "atoms": [{"atom": "Si8", "bonds_angstrom": {"Si16": 2.355, "Si17": 2.363, "Si2": 2.436}, "bond_angles_degrees": [107.9, 110.2, 112.4], "iao_charge": -0.03, "iao_charge_in_the_clean_stack": 0.11}], "largest_move_of_a_host_atom_angstrom": {"within 5 Å": 0.08, "beyond": 0.05}, "hirshfeld_spins": {"Si8": 0.55}, "hyperfine_couplings_MHz": [{"atom": "Si8", "isotope": "Si-29", "isotropic": -271.8, "principal_values": [-410.7, -203.6, -201.2]}, {"atom": "Si19", "isotope": "Si-29", "isotropic": -35.5, "principal_values": [-40.5, -33.5, -32.4]}, {"atom": "Si20", "isotope": "Si-29", "isotropic": -30.1, "principal_values": [-33.5, -29.1, -27.8]}, {"atom": "Si2", "isotope": "Si-29", "isotropic": -13.2, "principal_values": [-22.9, -9.0, -7.7]}], "localised_orbitals": [{"eV": -0.29, "spin": "up", "filling": 1.0, "share_on_the_near_atoms": 0.41, "largest_shares": {"Si8": 0.21}}, {"eV": 1.2, "spin": "down", "filling": 0.0, "share_on_the_near_atoms": 0.63, "largest_shares": {"Si8": 0.32, "Si2": 0.05}}], "included_correction_for_periodic_images_eV": 0.0}], "passivated_in_HSE06": [{"charge": "0", "net_spin_moment_mu_B": 0, "atoms": [{"atom": "Sb245", "bonds_angstrom": {"Si16": 2.582, "Si17": 2.599, "Si2": 2.632}, "bond_angles_degrees": [97.5, 101.0, 102.0], "iao_charge": 0.08}], "new_bonds_angstrom": {"Si2–Sb245": 2.63, "Si16–Sb245": 2.58, "Si17–Sb245": 2.6}, "largest_move_of_a_host_atom_angstrom": {"within 5 Å": 0.06, "beyond": 0.04}, "included_correction_for_periodic_images_eV": 0.0, "near_atoms_angstrom": {"Sb245": [0.0, 0.0, 0.0], "Si16": [-0.61, 1.89, 1.65], "Si17": [-0.74, -2.0, 1.49], "Si2": [2.62, -0.07, 0.26], "O240": [-3.03, -0.37, -0.57], "O244": [-1.41, -1.39, -2.48], "Si208": [-2.61, -0.35, -2.12], "O242": [0.11, 2.43, -2.43], "N144": [3.27, -0.41, -1.32], "O226": [-2.22, 1.13, -2.6], "Si19": [1.3, 1.91, 2.97], "Si20": [1.12, -2.06, 2.96], "Si9": [-0.66, 3.83, 0.34], "Si10": [3.1, 1.98, 1.39], "Si7": [-0.86, -3.92, 0.09], "Si11": [3.12, -1.86, 1.72], "N154": [0.97, 3.94, -0.47]}}], "charges_tried_and_not_held_with_the_passivant": {"r²SCAN": {"+2": "a hole lay in the stack's own filled states, wholly or in part", "+1": "a hole lay in the stack's own filled states, wholly or in part"}}, "run_times": ["r²SCAN relaxation in our DFT code, 10 runs (243 to 244 atoms): 43 to 359 s each on 16 vCPUs (AMD EPYC, Intel Xeon).", "search of the defect's forms with the learned potential PET-MAD, 2 runs (243 atoms): 149 to 284 s each on 16 vCPUs (AMD EPYC, Intel Xeon).", "r²SCAN single point with a search for lower states in our DFT code, 4 runs (243 to 244 atoms): 87 to 348 s each on 16 vCPUs (AMD EPYC, Intel Xeon).", "r²SCAN rough single points on the proposed forms in our DFT code, 3 runs (243 atoms): 64 to 120 s each on 16 vCPUs (AMD EPYC, Intel Xeon 6975P-C, Intel Xeon Platinum 8488C).", "HSE06 relaxation in our DFT code (244 atoms): 251 s on 16 vCPUs (AMD EPYC).", "HSE06 single point with a search for lower states in our DFT code, 2 runs (243 to 244 atoms): 364 to 626 s each on 32 vCPUs (AMD EPYC).", "HSE06 relaxation in our DFT code, 3 runs (243 atoms): 19 to 23 s each on one H200.", "HSE06 single point with a search for lower states in our DFT code, 2 runs (243 atoms): 28 to 32 s each on one H200.", "HISS single point with a search for lower states in our DFT code, 3 runs (243 atoms): 45 to 62 s each on one H200.", "HISS single point with a search for lower states in our DFT code (244 atoms): 365 s on 32 vCPUs (AMD EPYC).", "TASK single point with a search for lower states in our DFT code, 4 runs (243 to 244 atoms): 93 to 336 s each on 16 vCPUs (AMD EPYC, Intel Xeon).", "r²SCAN relaxation in our DFT code, 5 runs (243 atoms): 10 to 19 s each on one H100.", "r²SCAN single point with a search for lower states in our DFT code (243 atoms): 11 s on one H100.", "HSE06 relaxation in our DFT code (243 atoms): 16 s on one H100.", "HSE06 single point with a search for lower states in our DFT code (243 atoms): 33 s on one H100.", "HISS single point with a search for lower states in our DFT code (243 atoms): 45 s on one H100."]}